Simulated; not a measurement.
{"material": "amorphous Al₀.₅Ge₀.₅O₁.₂₇N₀.₃₂ on GaN", "family": "amorphous insulators on GaN and silicon carbide", "design": {"channel": "GaN", "host": "Al", "guest": "Ge", "share": 0.5, "nitrogen": 0.2}, "what": "one periodic stack of amorphous Al₀.₅Ge₀.₅O₁.₂₇N₀.₃₂ and GaN(0001), with two interfaces", "formula": "Al25Ga120Ge25H18N137O71", "method": "Quenched from the melt with the learned potential PET-MAD, and partly relaxed in r²SCAN with the channel's inner planes held. The barriers use this stack's line-up, HSE06 edges for the channel, and dielectric-dependent PBE0 edges for the vibrating glass. The channel is two mirrored halves, whose backs are capped with hydrogen and face each other across a gap.", "check_against_measurements": {"summary": "Barriers for holes were compared with 18 photoemission values from three groups, mostly of simple oxides on GaN. A change of insulator within one group's values was 0.63 eV off, against 1.03 eV for predicting no change, but among the metal oxides alone it was hardly better than predicting no change. Barriers for electrons failed the same check (1.6 eV off, no better than no change), and oxynitrides, the interface's own dipole and the other properties are unchecked.", "properties": {"barrier for holes": {"bar": "missed, with an error in a change of 0.63 eV, where 0.5 was allowed and predicting no change gives 1.03", "least_change_taken_as_resolved": "0.65 eV"}}, "failed": {"barrier for electrons": "an error in a change of 1.63 eV, against a bar of 0.50 and 1.60 for predicting no change"}}, "known_limit": "Against 12 measured cases on GaN and SiC, ten of this method's conduction edges were within about 0.8 eV, as often high as low. MgO's was about 3 eV too low, and that of an oxide of Al and Ti 1.5 eV too high. So a change in the barrier for electrons between insulators was no better than predicting none.", "caveats": ["By our own rule, a cell is partly crystallised if its cations' strongest Bragg peak is over half a perfect crystal's. Glassy ones have 0.15 to 0.4 of it, and some lie between.", "The hybrid's gaps of these glasses can miss those of real films by about 2 eV either way. Silica's is 9.9 eV against a measured 8.9 (Afanas'ev and Stesmans, 2000), and MgO's barriers on GaN are 2.3 eV for holes and 0.1 for electrons, against a measured 1.2 and 2.8 (Supardan and colleagues, 2019)."], "against_photoemission": "This very pair wasn't compared. In the check's Al₂O₃ on GaN, the insulator's conduction edge over the channel's valence edge is 0.13 eV above the median of 3 series of measurements (whose values span 0.8 eV), and the barrier for holes is within 0.1 eV of the median of 2 series of measurements (whose values span 0.8 eV). In the check's Al₀.₆₄Ti₀.₃₆O₁.₆₈ on GaN, the insulator's conduction edge over the channel's valence edge is 1.55 eV above one group's measured value, and the barrier for holes is 0.66 eV above one group's measured value. Nitrogen moves the valence edge, and this design may miss by another amount.", "quench_ps": 13.8, "partly_crystallised": false, "strongest_bragg_peak_of_the_cations": 0.221, "barriers_ev": {"electrons": 1.46, "holes": 0.888}, "r2scan_gap_at_one_k_point_ev": 1.16, "largest_force_left_ev_angstrom": 0.034, "structure_from_learned_potential": {"lattice_angstrom": [[9.567, 5.524, 0.0], [-9.567, 5.524, 0.0], [0.0, 0.0, 47.666]], "sites_fractional": [["Ga", 0.0054, 0.5061, 0.5887], ["Ga", 0.17, 0.8357, 0.5886], ["Ga", 0.0096, 0.0035, 0.591], ["Ga", 0.1735, 0.3383, 0.5866], ["Ga", 0.3359, 0.6753, 0.588], ["Ga", 0.3436, 0.164, 0.5889], ["Ga", 0.5002, 0.5025, 0.5903], ["Ga", 0.6753, 0.8351, 0.5893], ["Ga", 0.5188, 0.0056, 0.5887], ["Ga", 0.6734, 0.3404, 0.5886], ["Ga", 0.8376, 0.6704, 0.5897], ["Ga", 0.8452, 0.1721, 0.5888], ["N", 0.1698, 0.6722, 0.5743], ["N", 0.3442, 0.998, 0.5752], ["N", 0.1759, 0.1687, 0.5762], ["N", 0.3371, 0.5069, 0.5747], ["N", 0.5096, 0.8368, 0.5756], ["N", 0.5018, 0.3356, 0.576], ["N", 0.6693, 0.6666, 0.5762], ["N", 0.8431, 0.003, 0.5755], ["N", 0.6783, 0.1742, 0.5752], ["N", 0.8384, 0.507, 0.5744], ["N", 0.0041, 0.8374, 0.5759], ["N", 0.0064, 0.3386, 0.5749], ["Ga", 0.1667, 0.6672, 0.5339], ["Ga", 0.3347, 0.9991, 0.5343], ["Ga", 0.1676, 0.166, 0.5346], ["Ga", 0.3342, 0.5012, 0.5341], ["Ga", 0.5014, 0.8337, 0.5344], ["Ga", 0.5002, 0.334, 0.5347], ["Ga", 0.6669, 0.6663, 0.5349], ["Ga", 0.8349, 0.0004, 0.5347], ["Ga", 0.6684, 0.1679, 0.5343], ["Ga", 0.8342, 0.5014, 0.5342], ["Ga", 1.0, 0.8337, 0.5347], ["Ga", 0.0002, 0.3341, 0.5341], ["N", 0.0, 0.5, 0.5207], ["N", 0.1667, 0.8333, 0.5207], ["N", 0.0, 0.0, 0.5207], ["N", 0.1667, 0.3333, 0.5207], ["N", 0.3333, 0.6667, 0.5207], ["N", 0.3333, 0.1667, 0.5207], ["N", 0.5, 0.5, 0.5207], ["N", 0.6667, 0.8333, 0.5207], ["N", 0.5, 0.0, 0.5207], ["N", 0.6667, 0.3333, 0.5207], ["N", 0.8333, 0.6667, 0.5207], ["N", 0.8333, 0.1667, 0.5207], ["Ga", 0.0, 0.5, 0.4797], ["Ga", 0.1667, 0.8333, 0.4797], ["Ga", 0.0, 0.0, 0.4797], ["Ga", 0.1667, 0.3333, 0.4797], ["Ga", 0.3333, 0.6667, 0.4797], ["Ga", 0.3333, 0.1667, 0.4797], ["Ga", 0.5, 0.5, 0.4797], ["Ga", 0.6667, 0.8333, 0.4797], ["Ga", 0.5, 0.0, 0.4797], ["Ga", 0.6667, 0.3333, 0.4797], ["Ga", 0.8333, 0.6667, 0.4797], ["Ga", 0.8333, 0.1667, 0.4797], ["N", 0.1667, 0.6667, 0.4662], ["N", 0.3333, 1.0, 0.4662], ["N", 0.1667, 0.1667, 0.4662], ["N", 0.3333, 0.5, 0.4662], ["N", 0.5, 0.8333, 0.4662], ["N", 0.5, 0.3333, 0.4662], ["N", 0.6667, 0.6667, 0.4662], ["N", 0.8333, 1.0, 0.4662], ["N", 0.6667, 0.1667, 0.4662], ["N", 0.8333, 0.5, 0.4662], ["N", 0.0, 0.8333, 0.4662], ["N", 1.0, 0.3333, 0.4662], ["Ga", 0.1667, 0.6667, 0.4252], ["Ga", 0.3333, 1.0, 0.4252], ["Ga", 0.1667, 0.1667, 0.4252], ["Ga", 0.3333, 0.5, 0.4252], ["Ga", 0.5, 0.8333, 0.4252], ["Ga", 0.5, 0.3333, 0.4252], ["Ga", 0.6667, 0.6667, 0.4252], ["Ga", 0.8333, 1.0, 0.4252], ["Ga", 0.6667, 0.1667, 0.4252], ["Ga", 0.8333, 0.5, 0.4252], ["Ga", 0.0, 0.8333, 0.4252], ["Ga", 1.0, 0.3333, 0.4252], ["N", 0.0, 0.5, 0.4117], ["N", 0.1667, 0.8333, 0.4117], ["N", 0.0, 0.0, 0.4117], ["N", 0.1667, 0.3333, 0.4117], ["N", 0.3333, 0.6667, 0.4117], ["N", 0.3333, 0.1667, 0.4117], ["N", 0.5, 0.5, 0.4117], ["N", 0.6667, 0.8333, 0.4117], ["N", 0.5, 0.0, 0.4117], ["N", 0.6667, 0.3333, 0.4117], ["N", 0.8333, 0.6667, 0.4117], ["N", 0.8333, 0.1667, 0.4117], ["Ga", 0.0, 0.5, 0.3707], ["Ga", 0.1667, 0.8333, 0.3707], ["Ga", 0.0, 0.0, 0.3707], ["Ga", 0.1667, 0.3333, 0.3707], ["Ga", 0.3333, 0.6667, 0.3707], ["Ga", 0.3333, 0.1667, 0.3707], ["Ga", 0.5, 0.5, 0.3707], ["Ga", 0.6667, 0.8333, 0.3707], ["Ga", 0.5, 0.0, 0.3707], ["Ga", 0.6667, 0.3333, 0.3707], ["Ga", 0.8333, 0.6667, 0.3707], ["Ga", 0.8333, 0.1667, 0.3707], ["N", 0.1667, 0.6667, 0.3573], ["N", 0.3333, 1.0, 0.3573], ["N", 0.1667, 0.1667, 0.3573], ["N", 0.3333, 0.5, 0.3573], ["N", 0.5, 0.8333, 0.3573], ["N", 0.5, 0.3333, 0.3573], ["N", 0.6667, 0.6667, 0.3573], ["N", 0.8333, 1.0, 0.3573], ["N", 0.6667, 0.1667, 0.3573], ["N", 0.8333, 0.5, 0.3573], ["N", 0.0, 0.8333, 0.3573], ["N", 1.0, 0.3333, 0.3573], ["H", 0.3333, 1.0, 0.3359], ["H", 0.1667, 0.1667, 0.3359], ["H", 0.3333, 0.5, 0.3359], ["H", 0.5, 0.8333, 0.3359], ["H", 0.6667, 0.6667, 0.3359], ["H", 0.6667, 0.1667, 0.3359], ["H", 0.8333, 0.5, 0.3359], ["H", 0.0, 0.8333, 0.3359], ["H", 1.0, 0.3333, 0.3359], ["Ga", 0.0059, 0.5022, 0.0007], ["Ga", 0.1678, 0.8351, 0.9997], ["Ga", 0.9964, 0.9925, 0.9999], ["Ga", 0.1647, 0.3282, 0.003], ["Ga", 0.3357, 0.6666, 0.0008], ["Ga", 0.3274, 0.1579, 0.998], ["Ga", 0.4944, 0.4942, 0.9995], ["Ga", 0.6638, 0.8279, 0.0026], ["Ga", 0.5026, 0.0068, 0.0], ["Ga", 0.6713, 0.3284, 0.0002], ["Ga", 0.8331, 0.6625, 0.0011], ["Ga", 0.8359, 0.1616, 0.0012], ["N", 0.1706, 0.6695, 0.0133], ["N", 0.3332, 0.9997, 0.0139], ["N", 0.1632, 0.1582, 0.014], ["N", 0.3332, 0.4984, 0.0144], ["N", 0.5001, 0.8367, 0.013], ["N", 0.4986, 0.3273, 0.0105], ["N", 0.663, 0.6567, 0.014], ["N", 0.8331, 0.9925, 0.0144], ["N", 0.6717, 0.1659, 0.0145], ["N", 0.8356, 0.4975, 0.0133], ["N", 0.9985, 0.8283, 0.0139], ["N", 0.9989, 0.333, 0.0138], ["Ga", 0.1675, 0.6676, 0.0545], ["Ga", 0.3332, 0.0002, 0.0544], ["Ga", 0.1663, 0.1644, 0.0547], ["Ga", 0.3339, 0.5002, 0.055], ["Ga", 0.4999, 0.8345, 0.0545], ["Ga", 0.4994, 0.3321, 0.0536], ["Ga", 0.6662, 0.6646, 0.0548], ["Ga", 0.8342, 0.9992, 0.055], ["Ga", 0.6673, 0.1664, 0.0549], ["Ga", 0.8338, 0.4998, 0.0545], ["Ga", 0.0002, 0.833, 0.0546], ["Ga", 0.9994, 0.3333, 0.0548], ["N", 0.0, 0.5, 0.0679], ["N", 0.1667, 0.8333, 0.0679], ["N", 0.0, 0.0, 0.0679], ["N", 0.1667, 0.3333, 0.0679], ["N", 0.3333, 0.6667, 0.0679], ["N", 0.3333, 0.1667, 0.0679], ["N", 0.5, 0.5, 0.0679], ["N", 0.6667, 0.8333, 0.0679], ["N", 0.5, 0.0, 0.0679], ["N", 0.6667, 0.3333, 0.0679], ["N", 0.8333, 0.6667, 0.0679], ["N", 0.8333, 0.1667, 0.0679], ["Ga", 0.0, 0.5, 0.109], ["Ga", 0.1667, 0.8333, 0.109], ["Ga", 0.0, 0.0, 0.109], ["Ga", 0.1667, 0.3333, 0.109], ["Ga", 0.3333, 0.6667, 0.109], ["Ga", 0.3333, 0.1667, 0.109], ["Ga", 0.5, 0.5, 0.109], ["Ga", 0.6667, 0.8333, 0.109], ["Ga", 0.5, 0.0, 0.109], ["Ga", 0.6667, 0.3333, 0.109], ["Ga", 0.8333, 0.6667, 0.109], ["Ga", 0.8333, 0.1667, 0.109], ["N", 0.1667, 0.6667, 0.1224], ["N", 0.3333, 1.0, 0.1224], ["N", 0.1667, 0.1667, 0.1224], ["N", 0.3333, 0.5, 0.1224], ["N", 0.5, 0.8333, 0.1224], ["N", 0.5, 0.3333, 0.1224], ["N", 0.6667, 0.6667, 0.1224], ["N", 0.8333, 1.0, 0.1224], ["N", 0.6667, 0.1667, 0.1224], ["N", 0.8333, 0.5, 0.1224], ["N", 0.0, 0.8333, 0.1224], ["N", 1.0, 0.3333, 0.1224], ["Ga", 0.1667, 0.6667, 0.1635], ["Ga", 0.3333, 1.0, 0.1635], ["Ga", 0.1667, 0.1667, 0.1635], ["Ga", 0.3333, 0.5, 0.1635], ["Ga", 0.5, 0.8333, 0.1635], ["Ga", 0.5, 0.3333, 0.1635], ["Ga", 0.6667, 0.6667, 0.1635], ["Ga", 0.8333, 1.0, 0.1635], ["Ga", 0.6667, 0.1667, 0.1635], ["Ga", 0.8333, 0.5, 0.1635], ["Ga", 0.0, 0.8333, 0.1635], ["Ga", 1.0, 0.3333, 0.1635], ["N", 0.0, 0.5, 0.1769], ["N", 0.1667, 0.8333, 0.1769], ["N", 0.0, 0.0, 0.1769], ["N", 0.1667, 0.3333, 0.1769], ["N", 0.3333, 0.6667, 0.1769], ["N", 0.3333, 0.1667, 0.1769], ["N", 0.5, 0.5, 0.1769], ["N", 0.6667, 0.8333, 0.1769], ["N", 0.5, 0.0, 0.1769], ["N", 0.6667, 0.3333, 0.1769], ["N", 0.8333, 0.6667, 0.1769], ["N", 0.8333, 0.1667, 0.1769], ["Ga", 0.0, 0.5, 0.2179], ["Ga", 0.1667, 0.8333, 0.2179], ["Ga", 0.0, 0.0, 0.2179], ["Ga", 0.1667, 0.3333, 0.2179], ["Ga", 0.3333, 0.6667, 0.2179], ["Ga", 0.3333, 0.1667, 0.2179], ["Ga", 0.5, 0.5, 0.2179], ["Ga", 0.6667, 0.8333, 0.2179], ["Ga", 0.5, 0.0, 0.2179], ["Ga", 0.6667, 0.3333, 0.2179], ["Ga", 0.8333, 0.6667, 0.2179], ["Ga", 0.8333, 0.1667, 0.2179], ["N", 0.1667, 0.6667, 0.2314], ["N", 0.3333, 1.0, 0.2314], ["N", 0.1667, 0.1667, 0.2314], ["N", 0.3333, 0.5, 0.2314], ["N", 0.5, 0.8333, 0.2314], ["N", 0.5, 0.3333, 0.2314], ["N", 0.6667, 0.6667, 0.2314], ["N", 0.8333, 1.0, 0.2314], ["N", 0.6667, 0.1667, 0.2314], ["N", 0.8333, 0.5, 0.2314], ["N", 0.0, 0.8333, 0.2314], ["N", 1.0, 0.3333, 0.2314], ["H", 0.3333, 1.0, 0.2528], ["H", 0.1667, 0.1667, 0.2528], ["H", 0.3333, 0.5, 0.2528], ["H", 0.5, 0.8333, 0.2528], ["H", 0.6667, 0.6667, 0.2528], ["H", 0.6667, 0.1667, 0.2528], ["H", 0.8333, 0.5, 0.2528], ["H", 0.0, 0.8333, 0.2528], ["H", 1.0, 0.3333, 0.2528], ["Ge", 0.2912, 0.9902, 0.8809], ["Al", 0.9013, 0.8938, 0.8141], ["O", 0.875, 0.3332, 0.8213], ["Ge", 0.188, 0.0177, 0.649], ["N", 0.6906, 0.2438, 0.7308], ["O", 0.1075, 0.9309, 0.6822], ["Al", 0.4744, 0.078, 0.6474], ["Ge", 0.6411, 0.8915, 0.8398], ["O", 0.2783, 0.1897, 0.6679], ["O", 0.1445, 0.3075, 0.9654], ["O", 0.2175, 0.4628, 0.9233], ["O", 0.3763, 0.1668, 0.7233], ["O", 0.9865, 0.0325, 0.7898], ["Ge", 0.9752, 0.0335, 0.7513], ["Al", 0.1451, 0.1947, 0.7961], ["O", 0.0232, 0.5412, 0.9614], ["Al", 0.7277, 0.0203, 0.6459], ["Ge", 0.8308, 0.0905, 0.9295], ["N", 0.6937, 0.1202, 0.9169], ["O", 0.606, 0.7191, 0.8599], ["O", 0.536, 0.2038, 0.6745], ["Al", 0.0419, 0.3889, 0.8347], ["Ge", 0.629, 0.3618, 0.7425], ["O", 0.0201, 0.4513, 0.7675], ["N", 0.1424, 0.9705, 0.9051], ["O", 0.1737, 0.3428, 0.6264], ["O", 0.3628, 0.9204, 0.6639], ["O", 0.5745, 0.677, 0.7719], ["O", 0.7915, 0.9162, 0.9217], ["O", 0.4842, 0.8014, 0.8177], ["O", 0.3158, 0.6571, 0.7826], ["N", 0.5806, 0.4839, 0.816], ["O", 0.7672, 0.1637, 0.7833], ["O", 0.0398, 0.2225, 0.6795], ["Al", 0.7966, 0.7915, 0.9462], ["O", 0.4444, 0.4785, 0.959], ["Al", 0.8369, 0.5037, 0.6383], ["O", 0.4671, 0.5119, 0.6279], ["N", 0.8669, 0.0892, 0.734], ["O", 0.8209, 0.7305, 0.6825], ["Ge", 0.4465, 0.2977, 0.8924], ["N", 0.4849, 0.3565, 0.7657], ["Al", 0.838, 0.8338, 0.648], ["O", 0.0662, 0.4379, 0.7106], ["Ge", 0.0116, 0.8784, 0.8751], ["O", 0.4876, 0.7428, 0.9125], ["O", 0.5559, 0.2091, 0.8086], ["Ge", 0.6076, 0.5444, 0.7798], ["Al", 0.9341, 0.3031, 0.7872], ["O", 0.9517, 0.3942, 0.9134], ["O", 0.8354, 0.6747, 0.6299], ["N", 0.5602, 0.4649, 0.8773], ["N", 0.5901, 0.4276, 0.7079], ["O", 0.499, 0.0774, 0.9652], ["Ge", 0.6238, 0.086, 0.8794], ["O", 0.7463, 0.896, 0.814], ["O", 0.2973, 0.6994, 0.863], ["Al", 0.7024, 0.0948, 0.7493], ["Al", 0.7142, 0.5824, 0.8975], ["Al", 0.5043, 0.7833, 0.7767], ["O", 0.6458, 0.7744, 0.9655], ["O", 0.8494, 0.7488, 0.8877], ["Al", 0.6969, 0.1966, 0.8156], ["O", 0.1812, 0.8694, 0.9618], ["N", 0.1395, 0.5855, 0.8224], ["Ge", 0.6109, 0.1877, 0.9396], ["Ge", 0.9851, 0.8155, 0.7051], ["O", 0.3532, 0.1059, 0.6265], ["Al", 0.0381, 0.186, 0.6431], ["Al", 0.6998, 0.2566, 0.6915], ["Ge", 0.9222, 0.7064, 0.7632], ["O", 0.3042, 0.2983, 0.9099], ["N", 0.0308, 0.0126, 0.6325], ["O", 0.6358, 0.0545, 0.8396], ["Al", 0.4656, 0.293, 0.8043], ["N", 0.3174, 0.6719, 0.6276], ["Ge", 0.4203, 0.2612, 0.692], ["O", 0.2085, 0.7086, 0.9148], ["Al", 0.365, 0.781, 0.8972], ["Ge", 0.3292, 0.6448, 0.8266], ["Ge", 0.124, 0.6785, 0.8547], ["Ge", 0.0723, 0.3453, 0.9025], ["Al", 0.8737, 0.1011, 0.6952], ["O", 0.5643, 0.9307, 0.7576], ["N", 0.831, 0.4487, 0.677], ["O", 0.0844, 0.3557, 0.8669], ["O", 0.5211, 0.2552, 0.9209], ["Ge", 0.5282, 0.5393, 0.8458], ["O", 0.3563, 0.5112, 0.8378], ["O", 0.6831, 0.3642, 0.626], ["O", 0.891, 0.7516, 0.7972], ["N", 0.1492, 0.8502, 0.8586], ["Ge", 0.3203, 0.5169, 0.6397], ["O", 0.0002, 0.1733, 0.9147], ["O", 0.1372, 0.6796, 0.677], ["Al", 0.6576, 0.7992, 0.8964], ["O", 0.7105, 0.2678, 0.871], ["O", 0.9749, 0.9415, 0.9599], ["Ge", 0.2822, 0.3325, 0.9443], ["O", 0.2988, 0.3507, 0.714], ["O", 0.7963, 0.4986, 0.9124], ["O", 0.6535, 0.6613, 0.9219], ["O", 0.8773, 0.1577, 0.6275], ["O", 0.7263, 0.3446, 0.9615], ["O", 0.5839, 0.034, 0.628], ["O", 0.7431, 0.1319, 0.679], ["O", 0.6808, 0.9483, 0.8766], ["Ge", 0.2454, 0.7597, 0.6484], ["O", 0.9641, 0.5455, 0.8653], ["Ge", 0.1437, 0.9815, 0.9431], ["Al", 0.8495, 0.4117, 0.8873], ["O", 0.3407, 0.6564, 0.9618], ["O", 0.1577, 0.1881, 0.7582], ["Al", 0.4947, 0.6569, 0.9442], ["O", 0.8223, 0.9621, 0.671], ["N", 0.7517, 0.5405, 0.7612], ["O", 0.2904, 0.2171, 0.8117], ["O", 0.7093, 0.8589, 0.6278], ["O", 0.0949, 0.7314, 0.7704], ["N", 0.4374, 0.9679, 0.8892], ["Al", 0.8589, 0.512, 0.947], ["Al", 0.1819, 0.5902, 0.9405], ["Al", 0.3251, 0.2694, 0.7423], ["N", 0.9377, 0.6363, 0.7175], ["O", 0.2703, 0.1557, 0.9588], ["O", 0.9928, 0.5244, 0.626], ["O", 0.3671, 0.163, 0.868], ["N", 0.9673, 0.8699, 0.7403], ["O", 0.2901, 0.5105, 0.6744], ["Al", 0.1774, 0.3794, 0.6964], ["O", 0.8315, 0.6523, 0.961], ["O", 0.16, 0.8389, 0.6285], ["Ge", 0.1355, 0.609, 0.7821], ["Ge", 0.0082, 0.54, 0.6955], ["Ge", 0.7637, 0.552, 0.6961], ["O", 0.9693, 0.9542, 0.848], ["O", 0.0746, 0.3006, 0.8063], ["O", 0.8208, 0.1152, 0.9648]]}, "structure_after_r2scan": {"lattice_angstrom": [[9.567, 5.524, 0.0], [-9.567, 5.524, 0.0], [0.0, 0.0, 47.666]], "sites_fractional": [["Ga", 0.0028, 0.5054, 0.5886], ["Ga", 0.1676, 0.8345, 0.5884], ["Ga", 0.0068, 0.0025, 0.5907], ["Ga", 0.1711, 0.3368, 0.5865], ["Ga", 0.3334, 0.674, 0.588], ["Ga", 0.3412, 0.163, 0.5889], ["Ga", 0.4977, 0.5015, 0.5902], ["Ga", 0.6729, 0.8345, 0.5891], ["Ga", 0.5157, 0.0047, 0.5885], ["Ga", 0.6712, 0.3396, 0.5882], ["Ga", 0.8354, 0.6696, 0.5896], ["Ga", 0.8425, 0.171, 0.5886], ["N", 0.1677, 0.6714, 0.5741], ["N", 0.3419, 0.9973, 0.5751], ["N", 0.1743, 0.1678, 0.5761], ["N", 0.3347, 0.5057, 0.5746], ["N", 0.5073, 0.836, 0.5755], ["N", 0.4993, 0.3347, 0.5759], ["N", 0.667, 0.6658, 0.576], ["N", 0.8408, 0.0025, 0.5753], ["N", 0.6761, 0.1731, 0.5751], ["N", 0.8364, 0.5066, 0.5741], ["N", 0.0023, 0.8367, 0.5757], ["N", 0.0043, 0.3379, 0.5749], ["Ga", 0.1664, 0.6672, 0.5339], ["Ga", 0.3345, 0.9991, 0.5343], ["Ga", 0.1674, 0.166, 0.5346], ["Ga", 0.334, 0.5011, 0.5341], ["Ga", 0.5012, 0.8338, 0.5344], ["Ga", 0.4997, 0.3338, 0.5348], ["Ga", 0.6667, 0.6662, 0.5349], ["Ga", 0.8347, 0.0002, 0.5346], ["Ga", 0.6682, 0.1679, 0.5343], ["Ga", 0.8339, 0.5014, 0.5341], ["Ga", 0.9998, 0.8336, 0.5347], ["Ga", 1.0, 0.3342, 0.5341], ["N", 0.0, 0.5, 0.5207], ["N", 0.1667, 0.8333, 0.5207], ["N", 0.0, 0.0, 0.5207], ["N", 0.1667, 0.3333, 0.5207], ["N", 0.3333, 0.6667, 0.5207], ["N", 0.3333, 0.1667, 0.5207], ["N", 0.5, 0.5, 0.5207], ["N", 0.6667, 0.8333, 0.5207], ["N", 0.5, 0.0, 0.5207], ["N", 0.6667, 0.3333, 0.5207], ["N", 0.8333, 0.6667, 0.5207], ["N", 0.8333, 0.1667, 0.5207], ["Ga", 0.0, 0.5, 0.4797], ["Ga", 0.1667, 0.8333, 0.4797], ["Ga", 0.0, 0.0, 0.4797], ["Ga", 0.1667, 0.3333, 0.4797], ["Ga", 0.3333, 0.6667, 0.4797], ["Ga", 0.3333, 0.1667, 0.4797], ["Ga", 0.5, 0.5, 0.4797], ["Ga", 0.6667, 0.8333, 0.4797], ["Ga", 0.5, 0.0, 0.4797], ["Ga", 0.6667, 0.3333, 0.4797], ["Ga", 0.8333, 0.6667, 0.4797], ["Ga", 0.8333, 0.1667, 0.4797], ["N", 0.1667, 0.6667, 0.4662], ["N", 0.3333, 1.0, 0.4662], ["N", 0.1667, 0.1667, 0.4662], ["N", 0.3333, 0.5, 0.4662], ["N", 0.5, 0.8333, 0.4662], ["N", 0.5, 0.3333, 0.4662], ["N", 0.6667, 0.6667, 0.4662], ["N", 0.8333, 1.0, 0.4662], ["N", 0.6667, 0.1667, 0.4662], ["N", 0.8333, 0.5, 0.4662], ["N", 0.0, 0.8333, 0.4662], ["N", 1.0, 0.3333, 0.4662], ["Ga", 0.1667, 0.6667, 0.4252], ["Ga", 0.3333, 1.0, 0.4252], ["Ga", 0.1667, 0.1667, 0.4252], ["Ga", 0.3333, 0.5, 0.4252], ["Ga", 0.5, 0.8333, 0.4252], ["Ga", 0.5, 0.3333, 0.4252], ["Ga", 0.6667, 0.6667, 0.4252], ["Ga", 0.8333, 1.0, 0.4252], ["Ga", 0.6667, 0.1667, 0.4252], ["Ga", 0.8333, 0.5, 0.4252], ["Ga", 0.0, 0.8333, 0.4252], ["Ga", 1.0, 0.3333, 0.4252], ["N", 0.0, 0.5, 0.4117], ["N", 0.1667, 0.8333, 0.4117], ["N", 0.0, 0.0, 0.4117], ["N", 0.1667, 0.3333, 0.4117], ["N", 0.3333, 0.6667, 0.4117], ["N", 0.3333, 0.1667, 0.4117], ["N", 0.5, 0.5, 0.4117], ["N", 0.6667, 0.8333, 0.4117], ["N", 0.5, 0.0, 0.4117], ["N", 0.6667, 0.3333, 0.4117], ["N", 0.8333, 0.6667, 0.4117], ["N", 0.8333, 0.1667, 0.4117], ["Ga", 0.0, 0.5, 0.3707], ["Ga", 0.1667, 0.8333, 0.3707], ["Ga", 0.0, 0.0, 0.3707], ["Ga", 0.1667, 0.3333, 0.3707], ["Ga", 0.3333, 0.6667, 0.3707], ["Ga", 0.3333, 0.1667, 0.3707], ["Ga", 0.5, 0.5, 0.3707], ["Ga", 0.6667, 0.8333, 0.3707], ["Ga", 0.5, 0.0, 0.3707], ["Ga", 0.6667, 0.3333, 0.3707], ["Ga", 0.8333, 0.6667, 0.3707], ["Ga", 0.8333, 0.1667, 0.3707], ["N", 0.1667, 0.6667, 0.3573], ["N", 0.3333, 1.0, 0.3573], ["N", 0.1667, 0.1667, 0.3573], ["N", 0.3333, 0.5, 0.3573], ["N", 0.5, 0.8333, 0.3573], ["N", 0.5, 0.3333, 0.3573], ["N", 0.6667, 0.6667, 0.3573], ["N", 0.8333, 1.0, 0.3573], ["N", 0.6667, 0.1667, 0.3573], ["N", 0.8333, 0.5, 0.3573], ["N", 0.0, 0.8333, 0.3573], ["N", 1.0, 0.3333, 0.3573], ["H", 0.3333, 1.0, 0.3359], ["H", 0.1667, 0.1667, 0.3359], ["H", 0.3333, 0.5, 0.3359], ["H", 0.5, 0.8333, 0.3359], ["H", 0.6667, 0.6667, 0.3359], ["H", 0.6667, 0.1667, 0.3359], ["H", 0.8333, 0.5, 0.3359], ["H", 0.0, 0.8333, 0.3359], ["H", 1.0, 0.3333, 0.3359], ["Ga", 0.001, 0.5018, 0.0003], ["Ga", 0.1636, 0.8356, 0.9993], ["Ga", 0.9925, 0.9926, 0.9996], ["Ga", 0.1605, 0.3278, 0.0027], ["Ga", 0.331, 0.6663, 0.0004], ["Ga", 0.3241, 0.1576, 0.9972], ["Ga", 0.4903, 0.4946, 0.9988], ["Ga", 0.6595, 0.8285, 0.0023], ["Ga", 0.4987, 0.0081, 0.9997], ["Ga", 0.6671, 0.3287, 0.9998], ["Ga", 0.8293, 0.6633, 0.0005], ["Ga", 0.832, 0.1619, 0.001], ["N", 0.1662, 0.6694, 0.013], ["N", 0.3291, 0.9997, 0.0137], ["N", 0.1603, 0.1583, 0.0137], ["N", 0.3299, 0.4986, 0.0142], ["N", 0.4958, 0.8371, 0.0128], ["N", 0.4948, 0.3279, 0.0102], ["N", 0.6594, 0.6571, 0.0138], ["N", 0.8297, 0.993, 0.0142], ["N", 0.6683, 0.1668, 0.0144], ["N", 0.8317, 0.4981, 0.0131], ["N", 0.9947, 0.8286, 0.0137], ["N", 0.9953, 0.3332, 0.0138], ["Ga", 0.1669, 0.6678, 0.0542], ["Ga", 0.3326, 0.0003, 0.0542], ["Ga", 0.166, 0.1645, 0.0544], ["Ga", 0.3336, 0.5003, 0.0548], ["Ga", 0.4991, 0.8346, 0.0543], ["Ga", 0.4987, 0.3322, 0.0533], ["Ga", 0.6658, 0.6647, 0.0546], ["Ga", 0.8338, 0.9993, 0.0549], ["Ga", 0.6668, 0.1665, 0.0547], ["Ga", 0.8333, 0.4999, 0.0543], ["Ga", 0.9997, 0.833, 0.0544], ["Ga", 0.999, 0.3335, 0.0547], ["N", 0.0, 0.5, 0.0679], ["N", 0.1667, 0.8333, 0.0679], ["N", 0.0, 0.0, 0.0679], ["N", 0.1667, 0.3333, 0.0679], ["N", 0.3333, 0.6667, 0.0679], ["N", 0.3333, 0.1667, 0.0679], ["N", 0.5, 0.5, 0.0679], ["N", 0.6667, 0.8333, 0.0679], ["N", 0.5, 0.0, 0.0679], ["N", 0.6667, 0.3333, 0.0679], ["N", 0.8333, 0.6667, 0.0679], ["N", 0.8333, 0.1667, 0.0679], ["Ga", 0.0, 0.5, 0.109], ["Ga", 0.1667, 0.8333, 0.109], ["Ga", 0.0, 0.0, 0.109], ["Ga", 0.1667, 0.3333, 0.109], ["Ga", 0.3333, 0.6667, 0.109], ["Ga", 0.3333, 0.1667, 0.109], ["Ga", 0.5, 0.5, 0.109], ["Ga", 0.6667, 0.8333, 0.109], ["Ga", 0.5, 0.0, 0.109], ["Ga", 0.6667, 0.3333, 0.109], ["Ga", 0.8333, 0.6667, 0.109], ["Ga", 0.8333, 0.1667, 0.109], ["N", 0.1667, 0.6667, 0.1224], ["N", 0.3333, 1.0, 0.1224], ["N", 0.1667, 0.1667, 0.1224], ["N", 0.3333, 0.5, 0.1224], ["N", 0.5, 0.8333, 0.1224], ["N", 0.5, 0.3333, 0.1224], ["N", 0.6667, 0.6667, 0.1224], ["N", 0.8333, 1.0, 0.1224], ["N", 0.6667, 0.1667, 0.1224], ["N", 0.8333, 0.5, 0.1224], ["N", 0.0, 0.8333, 0.1224], ["N", 1.0, 0.3333, 0.1224], ["Ga", 0.1667, 0.6667, 0.1635], ["Ga", 0.3333, 1.0, 0.1635], ["Ga", 0.1667, 0.1667, 0.1635], ["Ga", 0.3333, 0.5, 0.1635], ["Ga", 0.5, 0.8333, 0.1635], ["Ga", 0.5, 0.3333, 0.1635], ["Ga", 0.6667, 0.6667, 0.1635], ["Ga", 0.8333, 1.0, 0.1635], ["Ga", 0.6667, 0.1667, 0.1635], ["Ga", 0.8333, 0.5, 0.1635], ["Ga", 0.0, 0.8333, 0.1635], ["Ga", 1.0, 0.3333, 0.1635], ["N", 0.0, 0.5, 0.1769], ["N", 0.1667, 0.8333, 0.1769], ["N", 0.0, 0.0, 0.1769], ["N", 0.1667, 0.3333, 0.1769], ["N", 0.3333, 0.6667, 0.1769], ["N", 0.3333, 0.1667, 0.1769], ["N", 0.5, 0.5, 0.1769], ["N", 0.6667, 0.8333, 0.1769], ["N", 0.5, 0.0, 0.1769], ["N", 0.6667, 0.3333, 0.1769], ["N", 0.8333, 0.6667, 0.1769], ["N", 0.8333, 0.1667, 0.1769], ["Ga", 0.0, 0.5, 0.2179], ["Ga", 0.1667, 0.8333, 0.2179], ["Ga", 0.0, 0.0, 0.2179], ["Ga", 0.1667, 0.3333, 0.2179], ["Ga", 0.3333, 0.6667, 0.2179], ["Ga", 0.3333, 0.1667, 0.2179], ["Ga", 0.5, 0.5, 0.2179], ["Ga", 0.6667, 0.8333, 0.2179], ["Ga", 0.5, 0.0, 0.2179], ["Ga", 0.6667, 0.3333, 0.2179], ["Ga", 0.8333, 0.6667, 0.2179], ["Ga", 0.8333, 0.1667, 0.2179], ["N", 0.1667, 0.6667, 0.2314], ["N", 0.3333, 1.0, 0.2314], ["N", 0.1667, 0.1667, 0.2314], ["N", 0.3333, 0.5, 0.2314], ["N", 0.5, 0.8333, 0.2314], ["N", 0.5, 0.3333, 0.2314], ["N", 0.6667, 0.6667, 0.2314], ["N", 0.8333, 1.0, 0.2314], ["N", 0.6667, 0.1667, 0.2314], ["N", 0.8333, 0.5, 0.2314], ["N", 0.0, 0.8333, 0.2314], ["N", 1.0, 0.3333, 0.2314], ["H", 0.3333, 1.0, 0.2528], ["H", 0.1667, 0.1667, 0.2528], ["H", 0.3333, 0.5, 0.2528], ["H", 0.5, 0.8333, 0.2528], ["H", 0.6667, 0.6667, 0.2528], ["H", 0.6667, 0.1667, 0.2528], ["H", 0.8333, 0.5, 0.2528], ["H", 0.0, 0.8333, 0.2528], ["H", 1.0, 0.3333, 0.2528], ["Ge", 0.2787, 0.9902, 0.8808], ["Al", 0.8877, 0.8966, 0.8142], ["O", 0.8639, 0.3311, 0.8214], ["Ge", 0.1817, 0.0142, 0.649], ["N", 0.6814, 0.2447, 0.7305], ["O", 0.0988, 0.927, 0.6819], ["Al", 0.4675, 0.0724, 0.6476], ["Ge", 0.6269, 0.8933, 0.8397], ["O", 0.2723, 0.1874, 0.6675], ["O", 0.1364, 0.3095, 0.9653], ["O", 0.2065, 0.4616, 0.9228], ["O", 0.3652, 0.1629, 0.7227], ["O", 0.9742, 0.0335, 0.7897], ["Ge", 0.9636, 0.0329, 0.7512], ["Al", 0.1343, 0.195, 0.7955], ["O", 0.0145, 0.5403, 0.9611], ["Al", 0.7224, 0.0191, 0.6458], ["Ge", 0.8182, 0.0909, 0.9293], ["N", 0.6814, 0.1208, 0.9167], ["O", 0.5943, 0.7204, 0.8595], ["O", 0.5286, 0.1996, 0.6743], ["Al", 0.0317, 0.3874, 0.8341], ["Ge", 0.6198, 0.3632, 0.7422], ["O", 0.0032, 0.4541, 0.7674], ["N", 0.1296, 0.9704, 0.9049], ["O", 0.1678, 0.339, 0.6263], ["O", 0.3557, 0.9152, 0.6638], ["O", 0.5565, 0.6762, 0.7709], ["O", 0.7795, 0.917, 0.9215], ["O", 0.4708, 0.802, 0.8174], ["O", 0.3006, 0.6591, 0.7822], ["N", 0.5676, 0.4862, 0.8152], ["O", 0.7559, 0.1641, 0.783], ["O", 0.0321, 0.2207, 0.6795], ["Al", 0.786, 0.7918, 0.9456], ["O", 0.4358, 0.4787, 0.9583], ["Al", 0.8317, 0.5031, 0.6382], ["O", 0.4605, 0.5078, 0.6277], ["N", 0.855, 0.0879, 0.7338], ["O", 0.8129, 0.7292, 0.6822], ["Ge", 0.435, 0.2977, 0.8919], ["N", 0.4734, 0.3573, 0.7648], ["Al", 0.8332, 0.8332, 0.6481], ["O", 0.0547, 0.4341, 0.7105], ["Ge", 0.9985, 0.8785, 0.875], ["O", 0.4773, 0.7446, 0.9122], ["O", 0.5486, 0.2148, 0.8071], ["Ge", 0.5927, 0.5457, 0.7789], ["Al", 0.9222, 0.3039, 0.7867], ["O", 0.9409, 0.3968, 0.9125], ["O", 0.8308, 0.674, 0.6296], ["N", 0.5476, 0.4653, 0.8768], ["N", 0.5802, 0.4252, 0.7069], ["O", 0.4907, 0.0834, 0.9656], ["Ge", 0.6105, 0.0869, 0.8792], ["O", 0.7349, 0.9024, 0.8139], ["O", 0.2843, 0.6999, 0.8629], ["Al", 0.6911, 0.0948, 0.749], ["Al", 0.7013, 0.5828, 0.8972], ["Al", 0.4878, 0.7836, 0.7761], ["O", 0.6363, 0.7737, 0.9654], ["O", 0.8352, 0.7505, 0.8877], ["Al", 0.6853, 0.1971, 0.815], ["O", 0.1715, 0.8708, 0.9615], ["N", 0.1264, 0.5854, 0.8224], ["Ge", 0.6005, 0.1902, 0.9392], ["Ge", 0.9766, 0.814, 0.7052], ["O", 0.3478, 0.1016, 0.6263], ["Al", 0.032, 0.1826, 0.6433], ["Al", 0.6931, 0.2561, 0.6913], ["Ge", 0.9079, 0.7085, 0.7636], ["O", 0.291, 0.2958, 0.9093], ["N", 0.0267, 0.011, 0.6321], ["O", 0.6202, 0.056, 0.8395], ["Al", 0.454, 0.2946, 0.8035], ["N", 0.3101, 0.667, 0.6273], ["Ge", 0.4146, 0.2582, 0.6916], ["O", 0.1975, 0.7075, 0.9147], ["Al", 0.3533, 0.7812, 0.897], ["Ge", 0.3163, 0.646, 0.8264], ["Ge", 0.1108, 0.6784, 0.8547], ["Ge", 0.0603, 0.3456, 0.902], ["Al", 0.8654, 0.1004, 0.6952], ["O", 0.5507, 0.9318, 0.7572], ["N", 0.8227, 0.4471, 0.6766], ["O", 0.0742, 0.3545, 0.8663], ["O", 0.5086, 0.2554, 0.9206], ["Ge", 0.5163, 0.5408, 0.8452], ["O", 0.3444, 0.5128, 0.8373], ["O", 0.6792, 0.3639, 0.6254], ["O", 0.8751, 0.7537, 0.7974], ["N", 0.1361, 0.8503, 0.8588], ["Ge", 0.3139, 0.5126, 0.6398], ["O", 0.9866, 0.1735, 0.9141], ["O", 0.129, 0.6756, 0.6769], ["Al", 0.6469, 0.8009, 0.8958], ["O", 0.6955, 0.2691, 0.8714], ["O", 0.9644, 0.9422, 0.9597], ["Ge", 0.2726, 0.3335, 0.9438], ["O", 0.2876, 0.3492, 0.7142], ["O", 0.7846, 0.5004, 0.9121], ["O", 0.641, 0.6614, 0.9217], ["O", 0.8725, 0.1553, 0.6271], ["O", 0.7173, 0.3476, 0.9609], ["O", 0.5781, 0.0312, 0.6277], ["O", 0.7358, 0.1309, 0.6785], ["O", 0.6688, 0.9501, 0.8763], ["Ge", 0.2376, 0.7539, 0.6484], ["O", 0.9488, 0.5481, 0.8649], ["Ge", 0.1329, 0.9825, 0.9428], ["Al", 0.8365, 0.4135, 0.8868], ["O", 0.3318, 0.6554, 0.9615], ["O", 0.1458, 0.1839, 0.7576], ["Al", 0.4863, 0.658, 0.9436], ["O", 0.8183, 0.9631, 0.6707], ["N", 0.7379, 0.5453, 0.76], ["O", 0.2794, 0.2186, 0.8112], ["O", 0.7057, 0.8583, 0.6274], ["O", 0.0809, 0.7344, 0.7709], ["N", 0.4246, 0.9678, 0.8887], ["Al", 0.8509, 0.5135, 0.9462], ["Al", 0.1729, 0.5899, 0.9403], ["Al", 0.3135, 0.2654, 0.7417], ["N", 0.9288, 0.6354, 0.717], ["O", 0.2607, 0.1563, 0.9584], ["O", 0.9875, 0.5242, 0.6256], ["O", 0.3546, 0.1625, 0.8676], ["N", 0.9554, 0.8697, 0.74], ["O", 0.2814, 0.5073, 0.6744], ["Al", 0.1677, 0.3779, 0.6966], ["O", 0.8242, 0.6542, 0.9604], ["O", 0.1551, 0.8356, 0.6282], ["Ge", 0.1204, 0.6108, 0.7822], ["Ge", 0.9986, 0.5383, 0.6957], ["Ge", 0.7549, 0.5509, 0.6959], ["O", 0.9567, 0.9558, 0.8482], ["O", 0.0657, 0.304, 0.8051], ["O", 0.8101, 0.1175, 0.9646]]}, "definitions": "The barrier for holes is the channel's valence edge less the insulator's, and that for electrons is the insulator's conduction edge less the channel's. By our own rule, the glass's valence edge passes over one filled level for every 20 anions, which in oxides usually puts it 0.2 to 0.7 eV under the highest, and with nitrogen can put it further. Its conduction edge passes over up to as many empty levels that are spread over fewer than ten atoms.", "run_times": ["r²SCAN and HSE06 on the channel's crystal (4 atoms): 11 s on 16 vCPUs (Intel Xeon).", "melt, quench and vibrations of the glass with PET-MAD, 6 runs (119 atoms): 2,036 to 2,453 s each on 4 vCPUs (AMD EPYC).", "r²SCAN relaxation of the glass in the DFT code, 6 runs (119 atoms): 156 to 549 s each on 16 vCPUs (AMD EPYC, Intel Xeon).", "levels of the glass in the DFT code, once with HSE06 and twice with dielectric-dependent PBE0, 6 runs (119 atoms): 254 to 769 s each on 16 vCPUs (AMD EPYC, Intel Xeon).", "melt and quench of the insulator on the channel with PET-MAD, 10 runs (306 atoms): 815 to 2,734 s each on 16 vCPUs (AMD EPYC, Intel Xeon).", "r²SCAN relaxation of the stack in the DFT code, 10 runs (396 atoms): 399 to 2,126 s each on 16 vCPUs (AMD EPYC, Intel Xeon)."]}